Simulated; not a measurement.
{"formula": "CuGaS2", "space_group": "I-42d", "property": "relaxed structure and ground state", "method": {"name": "r²SCAN-L", "program": "VASP 6.6.1", "in_general": "The crystal is relaxed with density functional theory in VASP, a plane-wave PAW code, using r²SCAN-L, a meta-GGA functional that takes the density's Laplacian in place of the orbitals' kinetic energy, with spin. DFT starts from a learned potential's guess (PET-MAD or PET-OMat) where that lies near the starting structure, and from the starting structure too where the guess goes far. A few collinear magnetic orders are tried wherever a moment survives, and the relaxation keeps the starting symmetry unless such an order lowers it. All this is at 0 K, for perfectly ordered crystals, without zero-point energy, spin–orbit coupling, a Hubbard U or long-range dispersion forces. VASP gives the energies, forces and stresses, and our own optimiser moves the atoms and the cell, with the stress corrected for the finite cutoff. With moments it converges badly in VASP at these settings. In our tests on 16 small magnets a tenth of its runs failed, and only four crystals had a result after four or more hours on 16 CPUs. Four elements that it doesn't take here converged in it to energies that seem too low by over 0.1 eV per atom, and a compound could do the same.", "caveats": ["In our tests this functional took one or more elements, which it isn't run on, to energies that seem too low by over 0.1 eV per atom. A compound could do the same."]}, "structure": {"cell": {"a": 5.34, "c": 10.548}, "sites": [["Cu", "4a", 0, 0, 0], ["Ga", "4b", 0, 0, 0.5], ["S", "8d", 0.2505, 0.25, 0.125]], "relaxed_in": "r²SCAN-L", "starting_structure": "a measured one from the Crystallography Open Database", "before_relaxation": {"space_group": "I-42d", "cell": {"a": 5.347, "c": 10.474}, "sites": [["Cu", "4a", 0, 0, 0], ["Ga", "4b", 0, 0, 0.5], ["S", "8d", 0.2538, 0.25, 0.125]]}}, "values": {"volume_Å3_per_atom": 18.8, "density_g_per_cm3": 4.36, "formation_energy_eV_per_atom": -0.667, "band_gap_eV": 0.97, "least_direct_gap_eV": 0.97, "magnetic_order": "none"}, "measured": ["Measured at an unlisted temperature: a = 5.347 Å and c = 10.474 Å (Abrahams and Bernstein, The Journal of Chemical Physics, 1973; COD 9009886). The relaxed volume is 0.4% larger. In the measured cell, the relaxed fractional coordinates put every atom within 0.02 Å of its measured place."], "notes_on_the_results": {"notes": ["Relaxed CuGaS₂: space group I-42d, 8 atoms in the primitive cell, 18.80 Å³ per atom, 4.36 g/cm³", "Neighbours: Cu has 4 S at 2.30 Å [CuS₄ tetrahedron]. Ga has 4 S at 2.30 Å [GaS₄ tetrahedron]. S has 2 Ga at 2.30 Å and 2 Cu at 2.30 Å. The shortest Cu–Cu distance is 3.75 Å, Cu–Ga 3.75 Å and Ga–Ga 3.75 Å.", "Formation energy: −0.667 eV per atom, from fcc Cu (space group Fm-3m), α-Ga (space group Cmce) and orthorhombic S₈ (space group Fddd).", "Magnetism: no moments survive from a start with parallel spins.", "Band gap (r²SCAN-L): 0.97 eV, direct, at Γ."]}, "run_times": {"this_calculation": ["VASP, r²SCAN-L single point, 3 runs (8 atoms): from 90 s (32 k-points, spin-polarised, light settings) to 2.1 min (147 k-points) on 4 vCPUs, summing to 5.6 min.", "The learned potential PET-OMat, finite-difference Hessian to precondition DFT's relaxation (8 atoms): 11 s on 4 vCPUs (AMD EPYC).", "VASP, r²SCAN-L relaxation (8 atoms, 75 k-points, 3 steps): 2.4 min on 16 vCPUs (AMD EPYC).", "VASP, r²SCAN-L single point with band energies (8 atoms, 147 k-points, bands at 93 k-points): 2.7 min on 16 vCPUs (AMD EPYC).", "Together these used 1.8 vCPU-hours."]}}